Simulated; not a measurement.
{"formula": "La6PdAg", "space_group": "I4/mmm", "property": "orbital make-up of the electronic states", "method": {"name": "r²SCAN, with Löwdin's projections of the states", "program": "our DFT code", "known_error": "In our tests on 61 crystals, our DFT code and VASP agreed within 0.05 eV on a centre and 1 point on a share nine times in ten, but another choice of orbitals often changes a share by 10 to 60% of itself, and typically moves a centre by 0.1 eV, or by 0.3 for an early metal's d and 0.7 for a metal's p."}, "notes": ["Our DFT code projects the states on free atoms' orbitals, made orthogonal by Löwdin's method, and our own script averages over energy, so counts and shares are approximate.", "A shell's centre is the mean energy of the middle 80% of its filled states, over all its element's atoms, and its marks are the means around their 10% and 90% points. Its count includes its share of the bonds, so a formally empty shell has one too.", "Energies are from the Fermi level, and states are counted down to −12 eV, or −17 for La 5d. A shell may have gaps between its marks, so its centre is a mean and needn't be a level. Weight in a distant band can pull a mark far out, and the centre too.", "Densities of states are of both spins, and are converged to about 5%, except beside narrow peaks and in dips. Those at the Fermi level are averaged over about 0.1 eV, so beside a steep edge they take in its tail.", "The rest of the states lies in shells that aren't named, such as most elements' outer s, or in no orbital, as between the atoms. Most metals' empty p shells aren't projected on, so their neighbours' counts and shares take in part of that weight.", "The d shell of La is wide enough to take in part of the neighbours' states, so its weight in the filled states and at the Fermi level can be too high.", "The f shell of La is empty in the free atom, so its count is mixed in from other states, and its weight in the filled states and at the Fermi level depends much on the projection.", "The remaining notes are on the crystal's structure and ground state.", "r²SCAN can give a metal moments that are too large, or that the real one lacks, and can choose the wrong order."], "structure": {"cell": {"a": 5.37, "c": 17.778}, "sites": [["La", "4e", 0, 0, 0.25], ["La", "8g", 0, 0.5, 0.1018], ["Pd", "2a", 0, 0, 0], ["Ag", "2b", 0, 0, 0.5]], "relaxed_in": "r²SCAN", "starting_structure": "a calculated one from the Alexandria database"}, "values": {"filled_shells": {"La 5d": {"electrons_per_atom": 2.2, "centre_eV": -1.19, "lower_mark_eV": -3.1, "upper_mark_eV": -0.2}, "La 4f": {"electrons_per_atom": 0.1, "centre_eV": -0.96, "lower_mark_eV": -3.3, "upper_mark_eV": -0.1}, "Pd 4d": {"electrons_per_atom": 9.2, "centre_eV": -3.1, "lower_mark_eV": -3.3, "upper_mark_eV": -2.5}, "Ag 4d": {"electrons_per_atom": 9.7, "centre_eV": -5.27, "lower_mark_eV": -5.3, "upper_mark_eV": -5.2}}, "states_at_the_fermi_level_per_eV_per_atom": 1.24, "mean_states_per_eV_per_atom_in_ranges_from_the_fermi_level": {"−1.5 to 0 eV": 1.06, "−0.3 to 0 eV": 0.97, "0 to 0.3 eV": 1.22, "0 to 1.5 eV": 1.48}, "shares_at_the_fermi_level_percent": {"La 5d": 72, "La 4f": 8, "Pd 4d": 2, "Ag 4d": 1, "the rest": 17}, "states_at_the_fermi_level_per_eV_per_atom_of_its_element": {"La 5d": 1.2, "La 4f": 0.14, "Pd 4d": 0.22, "Ag 4d": 0.082}}, "ground_state": {"method": "r²SCAN", "program": "our DFT code", "energy_above_hull_meV_per_atom": 43, "magnetic_order": "antiferromagnetic"}, "notes_on_the_results": {"notes": ["Within 1.5 eV of the Fermi level the density of states, per eV and atom and averaged over about 0.1 eV, is highest (2.57) at the upper end of that range. Within 1.5 eV of the Fermi level it is lowest (0.81) at −0.50 eV."]}, "run_times": {"this_property": ["Our DFT code, r²SCAN single point with density of states (8 atoms, 7×7×7 k-mesh, 13×13×13 k-mesh for the density of states, spin-polarised): 2.2 min on 16 vCPUs (AMD EPYC)."]}}